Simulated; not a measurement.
{"formula": "Mn5ZnGa2", "space_group": "I4/mmm", "property": "magnetic ground state among collinear orders", "method": {"name": "r²SCAN", "program": "dft", "known_error": "On metals of V to Ni other than oxides and halides in our tests, it told rightly whether a magnet has a net moment or is an antiferromagnet in 82 of 96, made strong magnets' net moments 14% too large on average, and gave moments to 13 of 22 that have no magnetic order. Its competing phases and elements may have used any of our builds. Put on one zero, their energies agreed within 0.13 meV per atom in nine of ten, but about one magnetic run in fifty ended in another state."}, "notes": ["The moments are spins alone, and a site's is that within a sphere whose radius is about 0.4 of its atom's shortest bond.", "A label such as Mn1 counts that element's sites, in the structure's order.", "Plain r²SCAN's moments in the antiferromagnetic metals that we tested were about right where the measured ones are large, but 1 to 2 μB too high where those are about 2 μB or less. Plain r²SCAN also gives moments, small or large, to many metals that have no magnetic order.", "r²SCAN's large moments on Mn made several metals' volumes over 5% too large in our tests."], "caution": "Some of these results are doubtful; see the notes after them.", "values": {"magnetic_order": "antiferromagnetic", "kind_of_order_is_decided_in_this_method": true, "net_moment_μB_per_formula_unit": 0.0, "site_moments_μB": {"Mn1": [3.88, -3.88], "Mn2": [3.31, -3.31], "Zn": [0.08, -0.08]}, "list_of_orders": [{"order": "the ground state's order (spins opposed in all of the Mn1–Mn2 pairs at 2.67 Å, none of the Mn2–Mn2 pairs at 2.77 Å, all at 3.59 Å and none at 3.63 Å)", "energy_meV_per_magnetic_atom": -118}, {"order": "spins opposed in all of the Mn1–Mn2 pairs at 2.67 Å, none of the Mn2–Mn2 pairs at 2.77 Å, none at 3.59 Å and none at 3.63 Å", "energy_meV_per_magnetic_atom": -80}, {"order": "spins opposed in half of the Mn1–Mn2 pairs at 2.67 Å, none of the Mn2–Mn2 pairs at 2.77 Å, all at 3.59 Å and all at 3.63 Å", "energy_meV_per_magnetic_atom": -60}, {"order": "parallel spins", "energy_meV_per_magnetic_atom": 0}]}, "structure": {"cell": {"a": 3.919, "c": 14.442}, "sites": [["Mn", "2a", 0, 0, 0], ["Mn", "8g", 0, 0.5, 0.1256], ["Zn", "2b", 0, 0, 0.5], ["Ga", "4e", 0, 0, 0.2502]], "relaxed_in": "r²SCAN", "starting_structure": "a calculated one from the Alexandria database"}, "ground_state": {"method": "r²SCAN", "program": "dft", "energy_above_hull_meV_per_atom": 45}, "notes_on_the_results": {"notes": ["By their coarse meshes of k-points, the list's energies can be several meV off.", "Spins are opposed in all of the Mn1–Mn2 pairs at 2.67 Å and in none of the Mn2–Mn2 pairs at 2.77 Å. The spins form alternating (001) layers, 1.8 to 3.6 Å apart.", "This is the lowest state found from 20 collinear starts. The list's distances and energies, per Mn, are from rougher runs with fewer k-points, on one structure close to the final one. With the two compared states relaxed and with the full k-points, this state lies 104 meV per Mn below parallel spins. The list leaves out further states, from −3.8 up."]}}